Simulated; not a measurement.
{"formula": "Ti4MnIr5", "space_group": "P4/mmm", "property": "relaxed structure and formation energy", "method": {"name": "r²SCAN", "program": "dft", "known_error": "On magnetic metals in our tests, it missed measured formation enthalpies by 0.08 eV per atom and volumes by 2% on average. Its competing phases and elements may have used any of our builds. Put on one zero, their energies agreed within 0.13 meV per atom in nine of ten, but about one magnetic run in fifty ended in another state."}, "notes": ["A learned potential took the relaxation's first steps, and DFT finished it. No distortion of lower symmetry was looked for, except any that an order of spins or orbitals brings, so the crystal may be unstable against one.", "The values with spin–orbit coupling rest on a further run, with no atom moved and the spins started along c. All the others leave it out.", "The hull is built from a list of measured and predicted phases of these elements, in the same method. Most of those were relaxed by a learned potential and then loosely by DFT, which in a few left the potential's cell as it was.", "In our tests the cohesive energies of 22 transition metals missed by 0.4 eV per atom on average, and a compound carries its elements' errors in proportion.", "The states at the Fermi level are averaged over about 0.1 eV.", "A label such as Ti1 counts that element's sites, in the structure's order.", "The formation energy is relative to ω-Ti (lower in r²SCAN than its usual form), antiferromagnetic δ-Mn (lower in r²SCAN than its usual form) and fcc Ir.", "Our list of phases has no other structure of this formula, so none was compared.", "r²SCAN can give a metal moments that are too large, or that the real one lacks, and can choose the wrong order."], "caution": "Some of these results are doubtful; see the notes after them.", "structure": {"cell": {"a": 3.167, "c": 14.768}, "sites": [["Ti", "2g", 0, 0, 0.1965], ["Ti", "2g", 0, 0, 0.3999], ["Mn", "1a", 0, 0, 0], ["Ir", "1d", 0.5, 0.5, 0.5], ["Ir", "2h", 0.5, 0.5, 0.1024], ["Ir", "2h", 0.5, 0.5, 0.3008]], "relaxed_in": "r²SCAN", "before_relaxation": {"source": "a calculated one from the Alexandria database", "space_group": "P4/mmm", "cell": {"a": 3.192, "c": 14.724}, "sites": [["Ti", "2g", 0, 0, 0.1936], ["Ti", "2g", 0, 0, 0.3987], ["Mn", "1a", 0, 0, 0], ["Ir", "1d", 0.5, 0.5, 0.5], ["Ir", "2h", 0.5, 0.5, 0.1009], ["Ir", "2h", 0.5, 0.5, 0.2994]]}}, "values": {"formation_energy_eV_per_atom": -0.83, "energy_above_hull_meV_per_atom": 55, "cohesive_energy_eV_per_atom": 6.59, "band_gap_eV": 0.0, "states_at_fermi_level_per_eV_per_atom": 0.74, "unenhanced_sommerfeld_coefficient_mJ_per_K2_per_mol_of_atoms": 1.75, "density_g_per_cm3": 13.54, "volume_Å3_per_atom": 14.81, "magnetic_order": "ferromagnetic", "kind_of_order_is_decided_in_this_method": false, "net_moment_μB_per_formula_unit": 5.01, "formation_energy_with_spin_orbit_eV_per_atom": -0.821, "band_gap_with_spin_orbit_eV": 0.0, "states_at_fermi_level_with_spin_orbit_per_eV_per_atom": 0.74, "dimensions_of_bonding": 3, "is_polar": false, "nearest_neighbours_Å": {"Ti–Ir": 2.64, "Mn–Ir": 2.7}, "neighbours": {"Ti1": "8 Ir (4 at 2.64 and 4 at 2.72 Å), 1 Mn at 2.90 Å and 5 Ti (1 at 3.00 and 4 at 3.17 Å)", "Ti2": "8 Ir (4 at 2.67 and 4 at 2.68 Å) and 6 Ti (1 at 2.96, 1 at 3.00 and 4 at 3.17 Å)", "Mn": "8 Ir at 2.70 Å, 2 Ti at 2.90 Å and 4 Mn at 3.17 Å", "Ir1": "8 Ti at 2.68 Å and 6 Ir (2 at 2.94 and 4 at 3.17 Å)", "Ir2": "4 Ti at 2.64 Å, 4 Mn at 2.70 Å and 2 Ir at 2.93 and 3.02 Å", "Ir3": "8 Ti (4 at 2.67 and 4 at 2.72 Å) and 6 Ir (1 at 2.93, 1 at 2.94 and 4 at 3.17 Å)"}, "lowest_mixture_of_other_formulas": [{"formula": "TiIr", "space_group": "Cmmm", "share_of_atoms": 0.6, "formation_energy_eV_per_atom": -0.957, "structure_is_from": "OQMD"}, {"formula": "TiMnIr2", "space_group": "Fm-3m", "share_of_atoms": 0.4, "formation_energy_eV_per_atom": -0.777, "structure_is_from": "the Materials Project"}], "energy_above_that_mixture_meV_per_atom": 55}, "notes_on_the_results": {"notes": ["The magnetic order is undecided, since the lowest states are too close to rank with confidence."]}, "run_times": {"relaxation_and_ground_state": ["The learned potential PET-OMat, first guess at the structure, which DFT may not use (10 atoms): 10 s on 4 vCPUs (AMD EPYC).", "r²SCAN single point, 7 runs (10 atoms, spin-polarised): from 14 s (64 k-points) to 43 s (576 k-points) on 4 vCPUs (AMD EPYC), summing to 3.0 min.", "r²SCAN single point, 8 runs (spin-polarised): from 12 s (20 atoms, 196 k-points, light settings) to 60 s (40 atoms, 128 k-points, light settings) on 16 vCPUs, summing to 4.0 min.", "r²SCAN relaxation, 3 runs (spin-polarised): from 17 s (10 atoms, 288 k-points, 6 steps) to 48 s (20 atoms, 288 k-points, 4 steps) on 16 vCPUs (AMD EPYC), summing to 88 s.", "r²SCAN single point with band energies (10 atoms, 576 k-points, bands at 162 k-points, spin-polarised): 19 s on 16 vCPUs (AMD EPYC).", "r²SCAN single point with density of states (10 atoms, 162 k-points, 1,296-point k-mesh for the density of states, spin-polarised): 14 s on 16 vCPUs (AMD EPYC).", "r²SCAN+SOC single point with density of states (10 atoms, 162 k-points, 1,296-point k-mesh for the density of states): 36 s on 16 vCPUs (AMD EPYC).", "Together these used 2.0 vCPU-hours."]}}